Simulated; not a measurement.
{"formula": "Rb3AuGe4", "space_group": "Pmmn", "property": "point defect", "of": {"defect": "B on Ge's site", "site": ["Ge", "4f", 0.5543, 0.25, 0.5576]}, "method": {"name": "HSE06 supercell at one k-point, with the atoms held where r²SCAN left them after a search in PBEsol, and corrected for its size", "program": "VASP 6.6.1, with our DFT code for the band gap and the permittivities, and pydefect 0.10.1 for the correction"}, "notes": ["Only the nearest neighbours are listed, so longer bonds may be left out.", "The remaining notes are on the crystal's structure and ground state.", "In an intermetallic compound, boride, carbide or silicide of a transition metal, the gap in r²SCAN can be too wide as well as too narrow."], "caution": "Some of these results are doubtful; see the notes after them.", "values": {"host_band_gap_eV": 1.32, "stable_charges": null, "transition_levels": [{"charges": "+1/-1", "above_valence_band_eV": null, "below_conduction_band_eV": null}]}, "structure": {"origin_choice": 2, "cell": {"a": 6.943, "b": 12.505, "c": 6.136}, "sites": [["Rb", "2a", 0.25, 0.25, 0.0705], ["Rb", "4e", 0.25, 0.0149, 0.6661], ["Au", "2b", 0.25, 0.75, 0.8096], ["Ge", "4e", 0.25, 0.6404, 0.1724], ["Ge", "4f", 0.5543, 0.25, 0.5576]], "relaxed_in": "r²SCAN", "starting_structure": "a measured one from the Crystallography Open Database"}, "ground_state": {"method": "r²SCAN", "program": "our DFT code", "energy_above_hull_meV_per_atom": 0, "magnetic_order": "none"}, "notes_on_the_results": {"notes": ["Charges from +1 to −1 were calculated, in a supercell of 64 atoms whose images lie 13.9 Å apart. There, at one mean-value k-point, away from Γ, VASP relaxed ten defect structures with PBEsol, and then, with r²SCAN, the best at each charge that the defect held. A relaxation stops, often at its first step in the second functional, once it is predicted to gain under 4 meV more in the first or 8 meV in the second, and that gain is counted. One that runs out of steps may have up to 50 meV left. The size correction (after Kumagai and Oba) uses a static permittivity of 9.1 to 16.0 by axis. Of two sites it is on the one that is lowest at a charge of −1, by 0.00 eV in PBEsol. Its other charges were started only there, and on another site its levels may differ.", "VASP then ran HSE06 on two of the defect's structures and on the perfect cell, with the atoms held. Those are the states that were stable in r²SCAN or might become so, and the hybrid hasn't tested any other charge. The valence-band top is the perfect cell's highest level, moved by r²SCAN's step from its k-point to the true top, and the gap of 1.3 eV is HSE06's by our DFT code. These values leave out spin–orbit coupling, which narrows the ground state's gap by 0.09 eV.", "As the Fermi level rises through the gap, the defect's charge seems to go from +1 to −1. (+1/−1) isn't settled: at a charge of 0, the search for a trapped hole found only one that has at most a quarter of its orbital on any one atom, and whose depth this method can't give. Such a carrier can still be a small polaron that one atom shares with its neighbours. By r²SCAN or r²SCAN+rVV10, with the self-interaction taken out, most that we examined had over two thirds of their orbital on seven atoms. Whatever that state's energy, the charges +1 and −1 cross 0.54 eV above the valence-band top and 0.78 eV below the conduction-band bottom, so the acceptor level is at least that deep. The charge of +1 may not be stable at all, since the state at a charge of 0 may lie lower.", "Counting from the valence-band top, the study from r²SCAN's energies, in the same gap, has (+1/−1) unsettled at 0.55 eV. Not all of that study's levels are settled.", "At a charge of −1, it has 1 Au at 2.12 Å and 3 Ge at 2.14 to 2.35 Å, where Ge had 3 Ge at 2.54 to 2.72 Å and 1 Au at 2.63 Å, and lies 0.6 Å off the site. At a charge of +1, it has 3 Ge at 2.08 to 2.17 Å and 1 Au at 2.18 Å, where Ge had 3 Ge at 2.54 to 2.72 Å and 1 Au at 2.63 Å, and lies 0.8 Å off the site."], "on_the_method": {"known_error": "Only two deep acceptors' levels were checked, which were 0.06 and 0.13 eV deeper than measured."}}, "run_times": {"this_property": ["Our DFT code, r²SCAN single point (16 atoms, 18 k-points): 15 s on 4 vCPUs (AMD EPYC).", "Our DFT code, HSE06 single point with band energies (16 atoms, 32 k-points, bands at 5 k-points): 3.3 min on 32 vCPUs (AMD EPYC).", "Our DFT code, r²SCAN single point with band energies (16 atoms, 75 k-points, bands at 4 k-points): 29 s on 4 vCPUs (AMD EPYC).", "Our DFT code, r²SCAN DFPT Γ-point phonons, permittivity and Born charges with their ground state (16 atoms, 48 k-points, 168-point k-mesh for the density and further k-points of its own for the field's response): 4.0 min on 16 vCPUs (AMD EPYC).", "pydefect, finite-size charge corrections, 34 runs: 2 to 3 s each on 4 vCPUs (AMD EPYC), summing to 82 s.", "Its runs, timed or not, include those on the perfect crystal, and the semilocal search for the defect's structures."]}}